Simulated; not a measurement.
{"formula": "GeS", "space_group": "P6_3mc", "property": "electric field gradients and quadrupole couplings", "method": {"name": "r²SCAN+rVV10", "program": "dft", "known_error": "In our tests on 74 crystals, 83 quadrupole couplings of various elements lay typically 10% from the measured ones, and within 25% four times in five, though small ones can be far off."}, "notes": ["The gradients are for atoms at rest. Vzz is the tensor's principal value of largest size. A coupling is the size of eQVzz/h, for the isotope's tabulated quadrupole moment Q (Stone, IAEA, INDC(NDS)-0833, 2021)."], "caution": "The crystal's structure or ground state is in some doubt; see the notes after the results.", "values": {"sites": {"Ge": {"Vzz_1e21_V_per_m2": -9.45, "asymmetry": 0.0, "isotope": "73Ge", "quadrupole_coupling_size_MHz": 44.8, "highest_NQR_line_MHz": 7.46}, "S": {"Vzz_1e21_V_per_m2": -3.51, "asymmetry": 0.0, "Vzz_axis": "along c", "isotope": "33S", "quadrupole_coupling_size_MHz": 5.89, "highest_NQR_line_MHz": 2.95}}}, "structure": {"cell": {"a": 3.485, "c": 8.922}, "sites": [["Ge", "2a", 0, 0, 0], ["S", "2b", "1/3", "2/3", 0.1505]], "relaxed_in": "r²SCAN+rVV10", "starting_structure": "a calculated one from the Alexandria database"}, "ground_state": {"method": "r²SCAN+rVV10", "program": "dft", "energy_above_hull_meV_per_atom": 85, "magnetic_order": "none"}, "notes_on_the_results": {"notes": ["By Löwdin's projections, S's p orbital along the axis of Vzz holds 1.55 electrons, and the two across it 1.42 each on average. These counts move charge from anions to cations, so they compare only between sites with like neighbours, and to about 0.03 electron. In our tests an imbalance of under 0.2 electron followed the gradient poorly.", "The remaining notes are on the crystal's structure and ground state.", "Another structure of this formula, a measured one (COD 2107064) in space group Pnma, lies 65 meV per atom below the crystal.", "At its size, the gap in r²SCAN+rVV10 is typically 20 to 40% too narrow, by our tests, and can be under half the real one."]}, "run_times": {"this_property": ["r²SCAN+rVV10 single point with electric field gradients (4 atoms, 605 k-points): 7 s on 4 vCPUs (AMD EPYC).", "r²SCAN+rVV10 single point (4 atoms, 605 k-points): 9 s on 4 vCPUs (AMD EPYC).", "Together these used 64 vCPU-seconds."]}}